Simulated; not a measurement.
{"material": "I4/mmm In(101) on P6/mmm BaAg₅(0001)", "family": "joints between two conductors", "design": {"substrate": "BaAg5", "film": "In", "fit": 1}, "method": "One abrupt interface between two stoichiometric slabs in vacuum, at 0 K, with the film strained to the substrate. Indices are on the axes of each space group's standard setting. Each crystal was relaxed beforehand in r²SCAN+rVV10 in VASP. The learned potential PET-MAD ranked its faces and endings, and with D3 chose the arrangement, and but for magnetic metals and some other magnets set the film's thinning and inner displacements and each slab's far face, which DFT holds as they are. r²SCAN+rVV10 in our DFT code (PAW, 480 eV, dipole correction) relaxed up to 6 Å on each side of the interface, and the same atoms of each slab alone, for up to three pairs of endings. The values are those of the pair with the highest work of separation less the cost of its two cuts, which is the potential's less what the bare slabs gain in DFT.", "check_against_measurements": {"summary": "The works were compared with published values for 30 pairs. The 6 pairs of solid elements, whose values rest on estimated surface energies, were 0.27 J/m² off (root mean square), but the 24 of a metal on a carbide, nitride or boride, mostly measured as liquid drops and then raised by 28% (the median by which the solid metals' calculated surface energies exceed their liquids' measured surface tensions), were 1.3 J/m² too high on average, and their differences hardly beat predicting none (1.15 against 1.26 J/m²). The work functions of 41 faces, nearly all of elements, were 0.31 eV off, and 0.11 eV too low on average. Works between other compounds, and the distance, are unchecked. About a fifth of the library was added after this comparison: most of its magnets, ordered alloys and semimetals, every crystal of over 24 atoms, and those with Pr, Nd or a noble gas.", "properties": {"work of separation": {"bar": "missed, with an error in a change of 1.18 J/m², against a bar of 0.45 and 1.44 for predicting no change", "least_change_taken_as_resolved": "1.45 J/m²"}, "contact potential": {"bar": "missed, with an error in a change of 0.41 eV, against a bar of 0.30 and 0.82 for predicting no change", "least_change_taken_as_resolved": "0.45 eV"}}}, "warnings": ["Nothing tests how far the two crystals would react in time, or whether this interface could be grown. Other faces, endings or oxygen contents can give very different values."], "caution": "Some of these results are doubtful; see the notes after them.", "substrate": {"formula": "BaAg5", "space_group": "P6/mmm", "face": "(0001)", "cells_in_the_ending": 1, "outer_planes_before_relaxing": "Ag₃, BaAg₂ at 2.3 Å", "on_the_relaxed_bare_face": "each element's outermost atom lies at a depth of 0.0 Å for Ag and 2.0 Å for Ba", "bare_work_function_eV": 4.16}, "film": {"formula": "In", "space_group": "I4/mmm", "face": "(101)", "cells_in_the_ending": 1, "outer_planes_before_relaxing": "In, In at 2.7 Å", "note": "The lattice lengths are the unstrained crystal's, and the bare levels the strained film's.", "bare_work_function_eV": 3.93}, "fit": "3 cells of In(101) on 1 of BaAg₅(0001), with [13-1] along [11-20], in 29.4 Å² and 33 atoms; the film is strained by +1.7% and +1.1% in the plane and −2.2% along its normal", "values": {"work_of_separation_J_per_m2": 1.59, "shortest_distance_across_A": 2.91, "contact_potential_eV": -0.23}, "standard_errors": {}, "definitions": {"work_of_separation_J_per_m2": "The energy to part the interface into two relaxed slabs, with the film still strained.", "shortest_distance_across_A": "The shortest distance between an atom of the substrate and one of the film.", "contact_potential_eV": "The film's work function less the substrate's, on the bare faces that join."}, "search": ["the learned potential PET-MAD, with D3's dispersion, relaxed 32 placings of 2 pairs of endings, and has a work of separation of 1.63 J/m² for this one", "BaAg₅ ends, before relaxing and in one cell of its face, in Ag₃, BaAg₂ at 2.3 Å"], "other_endings": ["in the same DFT with BaAg₅ ending in BaAg₂, Ag₃ at 2.3 Å, which ranks 0.14 J/m² behind: contact potential +0.83 eV and work of separation 1.45 J/m², with a bare work function of 3.10 eV for BaAg₅ and In–Ag nearest across (its joined cell's furthest atom, of Ba, moved 0.48 Å)"], "bonding": "shortest distance across 2.91 Å (In–Ag, the film's atom first); contacts within 1.17 times their covalent radii and 0.7 Å of both atoms' shortest: In–Ag 40.8 per nm² at 2.91–3.35 Å, In–Ba 3.4 per nm² at 3.72 Å", "structure": {"cell_A": [[5.825, 0.0, 0.0], [-2.912, 5.045, 0.0], [0.0, 0.0, 38.4]], "symbols": "Ba Ag Ag Ag Ag Ag Ba Ag Ag Ag Ag Ag Ba Ag Ag Ag Ag Ag In In In In In In In In In In In In In In In", "substrate_atoms": 18, "positions_from_the_learned_potential_A": [[0.0, 0.01, 7.14], [0.01, 3.37, 7.32], [2.91, 1.69, 7.33], [-1.45, 2.53, 9.6], [0.01, 5.04, 9.6], [1.46, 2.53, 9.6], [0.0, 0.0, 11.87], [-0.0, 3.36, 11.87], [2.91, 1.68, 11.87], [4.37, 2.52, 14.15], [-0.0, 5.04, 14.15], [1.46, 2.52, 14.15], [-2.9, 5.03, 16.44], [0.0, 3.35, 16.43], [2.92, 1.67, 16.43], [4.35, 2.55, 18.73], [0.05, 5.03, 18.72], [1.44, 2.47, 18.72], [1.98, 3.28, 31.26], [0.03, 3.28, 28.6], [0.98, 1.63, 26.04], [2.02, 3.37, 23.46], [2.92, 5.03, 20.17], [-0.93, 4.96, 31.26], [2.94, 4.96, 28.6], [3.9, 3.31, 26.04], [-1.02, 4.97, 23.45], [2.92, 1.66, 21.08], [4.89, 1.6, 31.26], [2.94, 1.6, 28.6], [0.98, 4.99, 26.04], [4.95, 1.52, 23.41], [0.01, 3.34, 21.08]], "relaxed_positions_A": [[0.0, 0.01, 7.14], [0.01, 3.37, 7.32], [2.91, 1.69, 7.33], [-1.45, 2.53, 9.6], [0.01, 5.04, 9.6], [1.46, 2.53, 9.6], [0.0, 0.0, 11.87], [0.0, 3.36, 11.87], [2.91, 1.68, 11.87], [4.36, 2.51, 14.16], [-0.0, 5.03, 14.16], [1.45, 2.51, 14.14], [-2.92, 5.02, 16.47], [0.01, 3.32, 16.41], [2.88, 1.67, 16.41], [4.33, 2.55, 18.7], [0.05, 5.01, 18.7], [1.41, 2.43, 18.7], [2.06, 3.38, 31.43], [0.1, 3.38, 28.77], [1.06, 1.72, 26.21], [2.08, 3.47, 23.55], [2.88, 4.98, 20.19], [-0.86, 5.06, 31.43], [3.02, 5.06, 28.77], [3.97, 3.4, 26.21], [-0.95, 5.05, 23.57], [2.9, 1.64, 21.08], [4.97, 1.7, 31.43], [3.02, 1.7, 28.77], [1.06, 5.09, 26.21], [4.96, 1.62, 23.54], [-0.0, 3.32, 21.08]], "largest_force_eV_per_A": 0.027}, "notes_on_the_results": {"warnings": ["The calculated cell of In differs in shape from its measured one by over 5%, so the fit and the strains may not be the real crystal's."]}, "run_times": ["structure search with the learned potential PET-MAD and D3 (33 atoms): 73 s on 16 vCPUs (AMD EPYC).", "r²SCAN+rVV10 relaxation of a slab in our DFT code, 5 runs (15 to 33 atoms): 24 to 109 s each on 16 vCPUs (AMD EPYC).", "r²SCAN+rVV10 single point of a slab in our DFT code, 5 runs (15 to 33 atoms): 16 to 64 s each on 16 vCPUs (AMD EPYC, Intel Xeon)."]}